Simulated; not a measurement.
{"formula": "LiCaAlF6", "space_group": "P-31c", "property": "elastic stiffness", "method": {"name": "r²SCAN, from the stresses under strains of about 1% with the atoms relaxed, at 0 K", "program": "dft", "known_error": "In our tests of r²SCAN on semiconductors and insulators without moments, the bulk modulus was typically 6% from the measured one (167 crystals), and the shear modulus 4%, mostly too high (57)."}, "notes": ["The constants are the independent ones, in Voigt's notation, with x along a and y in the plane of a and b.", "The first three moduli are a polycrystal's, as Hill's means of Reuss's and Voigt's bounds, and they give the sound speeds and the Debye temperature. The hydrostatic bulk modulus is a single crystal's, in the limit of zero pressure. The minimum conductivity is Cahill's estimate of what vibrations alone would carry in the same solid fully disordered, at high temperature, and isn't the crystal's.", "An elastically stable crystal can still have unstable vibrations.", "The remaining notes are on the crystal's structure and ground state.", "The gap of a halide in r²SCAN is typically 25 to 35% too narrow, by our tests."], "structure": {"cell": {"a": 4.987, "c": 9.653}, "sites": [["Li", "2c", "1/3", "2/3", 0.25], ["Ca", "2b", 0, 0, 0], ["Al", "2d", "2/3", "1/3", 0.25], ["F", "12i", 0.0284, 0.3755, 0.6434]], "relaxed_in": "r²SCAN", "starting_structure": "a measured one from the Crystallography Open Database"}, "values": {"bulk_modulus_GPa": 74.7, "shear_modulus_GPa": 39.0, "young_modulus_GPa": 99.7, "poisson_ratio": 0.28, "elastically_stable": true, "elastic_constants_GPa": {"C11": 124, "C12": 45.9, "C13": 54.8, "C33": 112, "C44": 53.7, "C15": 19.9}, "density_g_per_cm3": 3.0, "hydrostatic_bulk_modulus_GPa": 74.7, "bulk_modulus_bounds_GPa": [74.7, 74.7], "shear_modulus_bounds_GPa": [35.0, 43.0], "universal_anisotropy_index": 1.1, "bulk_over_shear_modulus": 1.91, "young_moduli_along_x_y_z_GPa": [82.5, 82.5, 77.1], "linear_compressibilities_along_x_y_z_per_TPa": [4.39, 4.39, 4.62], "longitudinal_sound_speed_km_per_s": 6.5, "transverse_sound_speed_km_per_s": 3.6, "mean_sound_speed_km_per_s": 4.01, "debye_temperature_K": 529, "minimum_lattice_thermal_conductivity_W_per_m_K": 1.5}, "measured": ["Measured: Young's modulus 96 GPa (trigonal, 300 K).", "Measured: Young's modulus 96 GPa.", "Measured: density 2.99 g/cm³ (trigonal, 300 K)."], "ground_state": {"method": "r²SCAN", "program": "dft", "energy_above_hull_meV_per_atom": 0, "magnetic_order": "none"}, "run_times": {"this_property": ["r²SCAN relaxation in a fixed cell for the elastic constants, 5 runs (18 atoms, 108 k-points): from 5 s (1 step) to 15 s (4 steps) on 16 vCPUs (AMD EPYC), summing to 49 s."]}}